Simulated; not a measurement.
{"formula": "C18H48Ge4Si", "space_group": "R3", "property": "band gap", "method": {"name": "HSE06, without phonons or spin–orbit coupling, but for the values that name the coupling", "program": "dft", "known_error": "In our tests on crystals of molecules or rare-gas atoms, HSE06's gap was 2 to 4.6 eV narrower than our G₀W₀'s and 3.8 narrower than one measured band gap, though 0.3 above one edge of absorption."}, "notes": ["HSE06's band edges were sought on its k-mesh, at points where the ground state's bands lie at or near their edges, and where its own levels pointed to a narrower gap. So a place that symmetry doesn't fix is usually taken from those bands, and is only rough.", "Coordinates of k are in the reciprocal axes of the conventional cell."], "values": {"band_gap_eV": 5.67, "gap_type": "indirect", "valence_top_at": "near k = (1, 0, 0.11)", "conduction_bottom_at": "Γ", "least_direct_gap_eV": 5.75, "least_direct_gap_at": "Γ", "band_gap_with_spin_orbit_eV": 5.64}, "structure": {"cell": {"a": 14.343, "c": 10.739}, "sites": [["Ge", "3a", 0, 0, -0.0012], ["Ge", "9b", 0.0618, 0.8854, 0.09], ["Si", "3a", 0, 0, 0.776], ["C", "9b", 0.0216, 0.1362, 0.7238], ["C", "9b", 0.0323, 0.8686, 0.2694], ["C", "9b", 0.0511, 0.269, 0.0693], ["C", "9b", 0.0534, 0.1646, 0.587], ["C", "9b", 0.078, 0.6724, 0.689], ["C", "9b", 0.1879, 0.4435, 0.421], ["H", "9b", 0.0126, 0.7385, 0.9239], ["H", "9b", 0.0256, 0.6947, 0.0738], ["H", "9b", 0.039, 0.8707, 0.5641], ["H", "9b", 0.0454, 0.2853, 0.9712], ["H", "9b", 0.0542, 0.1118, 0.314], ["H", "9b", 0.063, 0.2436, 0.5653], ["H", "9b", 0.0766, 0.8331, 0.3115], ["H", "9b", 0.0886, 0.1957, 0.7811], ["H", "9b", 0.1015, 0.3455, 0.117], ["H", "9b", 0.1021, 0.4059, 0.7764], ["H", "9b", 0.1144, 0.008, 0.5241], ["H", "9b", 0.1083, 0.3769, 0.396], ["H", "9b", 0.1237, 0.7597, 0.7004], ["H", "9b", 0.1848, 0.1314, 0.2868], ["H", "9b", 0.2007, 0.4361, 0.52], ["H", "9b", 0.1848, 0.7526, 0.3695]], "relaxed_in": "r²SCAN+rVV10", "starting_structure": "a measured one from the Crystallography Open Database"}, "ground_state": {"method": "r²SCAN+rVV10", "program": "dft", "energy_above_hull_meV_per_atom": 68, "band_gap_eV": 4.9, "magnetic_order": "none"}, "notes_on_the_results": {"notes": ["The gap with spin–orbit coupling is HSE06's, less the 0.03 eV that the coupling takes from the gap in r²SCAN on this structure."]}, "run_times": {"this_property": ["HSE06 single point with band energies (71 atoms, 2×2×2 k-mesh, bands at 1 k-point): 37 s on 16 vCPUs (Intel Xeon).", "r²SCAN single point, 2 runs (71 atoms): 7 s (3×3×3 k-mesh) and 43 s (4×4×4 k-mesh) on 16 vCPUs.", "r²SCAN single point with band energies, 3 runs (71 atoms, 3×3×3 k-mesh): from 23 s (bands at 7 k-points) to 40 s (bands at 39 k-points) on 16 vCPUs (Intel Xeon), summing to 94 s.", "r²SCAN+SOC single point with band energies (71 atoms, 3×3×3 k-mesh, with a search for the band edges over many further k-points): 2.3 min on 16 vCPUs (Intel Xeon).", "Together these used 85 vCPU-minutes.", "Of these, the runs added for a study of the band edges with spin–orbit coupling (methods run: r²SCAN, r²SCAN+SOC) used 75 vCPU-minutes.", "A calculation may also rest on runs that weren't added for it."]}}